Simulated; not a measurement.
{"formula": "NbCoRuGa", "space_group": "F-43m", "property": "plasma frequency and Fermi velocity", "method": {"name": "r²SCAN", "program": "The DFT code and BoltzTraP2 26.3.1", "known_error": "In our tests on 28 metals, its plasma frequencies missed the measured ones by 13% in the median and were mostly too high, most of all in the magnets Fe and FeSn, at 1.7 and 2.6 times the measured."}, "notes": ["BoltzTraP2 interpolated the bands from 432 irreducible k-points. The sums over the Fermi surface are at 300 K, without spin–orbit coupling, averaged over magnetic domains. The plasma frequency is Drude's, unscreened. All electrons are taken to have one mean free path λ, which isn't calculated. Correlations that make electrons heavier are left out.", "These are the figures of the magnetic order that is given, and can change much with that order.", "The remaining notes are on the crystal's structure and ground state.", "r²SCAN puts the magnetic metals Cr, Fe and Co too low in energy beside many of their compounds, so one that has been made can seem unstable, most of all where that element is among its competing phases.", "r²SCAN can give a metal moments that are too large, or that the real one lacks, and can choose the wrong order."], "values": {"plasma_frequency_eV": 2.81, "rms_fermi_velocity_1e5_m_per_s": 3.47, "resistivity_times_mean_free_path_1e-16_ohm_m2": 22.3}, "structure": {"cell": {"a": 6.075}, "sites": [["Nb", "4a", 0, 0, 0], ["Co", "4c", 0.25, 0.25, 0.25], ["Ru", "4d", 0.75, 0.75, 0.75], ["Ga", "4b", 0.5, 0.5, 0.5]], "relaxed_in": "r²SCAN", "starting_structure": "a calculated one from the Open Quantum Materials Database"}, "ground_state": {"method": "r²SCAN", "program": "dft", "energy_above_hull_meV_per_atom": 67, "magnetic_order": "antiferromagnetic"}, "notes_on_the_results": {"notes": ["On their own k-mesh, these sums have 0.35 states per eV and atom at the Fermi level."]}, "run_times": {"this_property": ["r²SCAN single point with band energies, 5 runs (8 atoms, 768 k-points, spin-polarised): from 15 s (bands at 75 k-points) to 38 s (bands at 320 k-points) on 16 vCPUs (AMD EPYC), summing to 2.3 min.", "BoltzTraP2, band interpolation and Boltzmann transport, 3 runs (8 atoms, 10 bands): from 3 s (75 irreducible k-points) to 4 s (432 irreducible k-points) on 4 vCPUs (Intel Xeon), summing to 10 s.", "Together these used 37 vCPU-minutes."]}}